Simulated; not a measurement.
{"formula": "Zn2In2S5", "space_group": "R3m", "property": "the gap, split-off energies, and Rashba and valley splittings of an insulator", "method": {"name": "a study of the band edges with spin–orbit coupling, starting from the crystal as relaxed in r²SCAN+rVV10", "program": "dft", "settings": {"functional": "r2SCAN"}, "run_in": "r²SCAN with spin–orbit coupling", "as_run": ["The DFT code calculated the crystal again in r²SCAN with spin–orbit coupling, self-consistently and with no atom moved."], "in_general": "The DFT code finds the band edges self-consistently with spin–orbit coupling, on the ground state's structure. A Rashba or other linear coefficient is half the slope at which the spins' branches part, from where time reversal joins them. In r²SCAN, split-off energies lie typically 5% under the measurements in Carrier and Wei (arXiv:cond-mat/0403409). One giant Rashba splitting matches Sakano's photoemission (arXiv:1205.3005). The gaps are too narrow. The DFT code gives the levels and spins. Our own scripts take their differences and slopes, and take the crystal field out of a split-off energy by Hopfield's model."}, "notes": ["The DFT code calculated the crystal again in r²SCAN with spin–orbit coupling, self-consistently and with no atom moved."], "structure": {"cell": {"a": 3.864, "c": 45.492}, "sites": [["Zn", "3a", 0, 0, 0], ["Zn", "3a", 0, 0, 0.1691], ["In", "3a", 0, 0, 0.407], ["In", "3a", 0, 0, 0.585], ["S", "3a", 0, 0, 0.0961], ["S", "3a", 0, 0, 0.2233], ["S", "3a", 0, 0, 0.3522], ["S", "3a", 0, 0, 0.4886], ["S", "3a", 0, 0, 0.951]], "relaxed_in": "r²SCAN+rVV10", "starting_structure": "a calculated one from the Materials Project"}, "values": {"band_gap_with_spin–orbit_coupling_in_r²SCAN_in_eV": 0.36, "split-off_energy_of_the_valence_edge_in_r²SCAN_in_eV": null, "spin_splitting_at_the_valence_edge_in_r²SCAN_in_meV": 0, "linear_coefficient_of_the_valence_edge's_spin_splitting_in_r²SCAN_in_eV_Å": 0.0, "share_of_Rashba's_pattern_in_the_valence_edge's_spins_in_r²SCAN_in_%": 0, "share_of_the_valence_edge's_spins_on_one_axis_in_r²SCAN_in_%": null, "overall_share_of_the_valence_edge's_spins_on_one_axis_in_r²SCAN_in_%": null, "split-off_energy_of_the_conduction_edge_in_r²SCAN_in_eV": null, "spin_splitting_at_the_conduction_edge_in_r²SCAN_in_meV": 0, "linear_coefficient_of_the_conduction_edge's_spin_splitting_in_r²SCAN_in_eV_Å": 0.07, "share_of_Rashba's_pattern_in_the_conduction_edge's_spins_in_r²SCAN_in_%": 100, "share_of_the_conduction_edge's_spins_on_one_axis_in_r²SCAN_in_%": 50, "overall_share_of_the_conduction_edge's_spins_on_one_axis_in_r²SCAN_in_%": 50, "valley_splitting_of_the_valence_edge_in_r²SCAN_in_meV": 0}, "notes_on_the_results": {"notes": ["Band gap with the coupling: 0.36 eV, direct, at Γ, against 0.38 eV without it.", "Without the coupling, neither edge is a threefold level that lies clear of the other bands, so no split-off energy is given.", "Spins at the valence edge: the band's two branches lie within 1 meV of each other. Near the zone-boundary point k = (0, 0, 1.5) they have no splitting that is linear in k, or one with a coefficient under 0.05 eV Å. Here k is in the reciprocal axes of the conventional cell.", "Spins at the conduction edge: the band's two branches lie within 1 meV of each other. Near Γ they part by 2αk, with a linear coefficient α of 0.07 eV Å across [0 0 1] and next to nothing along it. The spins circle round the point at right angles to k, in Rashba's pattern. Their component along any one axis makes up at most 50% of their squared length, with each direction of k weighted by its splitting squared. By the same measure, Rashba's pattern makes up 100%."]}, "run_times": {"this_calculation": ["r²SCAN single point, 2 runs (9 atoms): 4 s (64 k-points) and 8 s (200 k-points) on 4 vCPUs (AMD EPYC).", "r²SCAN single point with band energies, 2 runs (9 atoms, 128 k-points): 7 s (bands at 13 k-points) and 14 s (bands at 88 k-points) on 4 vCPUs (AMD EPYC).", "r²SCAN+SOC single point with band energies (9 atoms, 100 k-points, with a search for the band edges over many further k-points): 21 s on 16 vCPUs (AMD EPYC).", "Together these used 7.8 vCPU-minutes."]}}